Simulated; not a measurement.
{"formula": "K2HfF6", "space_group": "Fm-3m", "property": "spin–orbit splittings at the band edges", "method": {"name": "r²SCAN with spin–orbit coupling", "program": "dft", "known_error": "In our tests on 11 semiconductors with no atom heavier than tellurium, r²SCAN's split-off energies were typically 5% under the measured ones (in Carrier and Wei, arXiv:cond-mat/0403409), while its gaps are usually too narrow, and its spin splittings have had only one test against measurement (Sakano et al., arXiv:1205.3005)."}, "notes": ["The bands, and so the gap, were made self-consistent with spin–orbit coupling, with no atom moved.", "The crystal has an inversion, which with time reversal keeps every level twofold, so no band's spins are split.", "The remaining notes are on the crystal's structure and ground state.", "A real form can lie above another if it is made at high pressure or temperature. DFT can also misrank two forms, as r²SCAN puts rutile above anatase, and hcp Co above bcc.", "The gap of a halide in r²SCAN is typically 25 to 35% too narrow, by our tests."], "structure": {"cell": {"a": 8.506}, "sites": [["K", "8c", 0.25, 0.25, 0.25], ["Hf", "4a", 0, 0, 0], ["F", "24e", 0.2342, 0, 0]], "relaxed_in": "r²SCAN", "starting_structure": "a calculated one from the Materials Project"}, "values": {"r²SCAN_gap_without_the_coupling_eV": 8.07, "r²SCAN_gap_with_the_coupling_eV": 8.06, "valence_top_at": "Γ", "conduction_bottom_at": "Γ", "valence_spin_splitting_meV": 0, "valence_spin_splitting_coefficient_α_eV_Å": 0, "conduction_spin_splitting_meV": 0, "conduction_spin_splitting_coefficient_α_eV_Å": 0}, "ground_state": {"method": "r²SCAN", "program": "dft", "energy_above_hull_meV_per_atom": 92, "magnetic_order": "none"}, "notes_on_the_results": {"notes": ["Without the coupling, the valence edge at Γ is a threefold level. With it, the second pair of levels there lies under 1 meV lower than the first, and the third 31 meV lower. The closest fit to one threefold level has a split-off energy of 31 meV. That doesn't count as a value, since without the coupling another level lies only 93 meV beyond it, and may be among those pairs.", "Without the coupling, the conduction edge isn't a threefold level that lies clear of the other bands, so it gets no split-off energy.", "The remaining notes are on the crystal's structure and ground state.", "The crystal lies 92 meV per atom above another structure of this formula, one from the Materials Project in space group C2/c."]}, "run_times": {"this_property": ["r²SCAN+SOC single point with band energies (9 atoms, 4×4×4 k-mesh, with a search for the band edges over many further k-points): 8 s on 16 vCPUs (AMD EPYC)."]}}